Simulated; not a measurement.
{"formula": "VCrRh", "space_group": "P4/nmm", "property": "orbital make-up of the electronic states", "method": {"name": "r²SCAN, with Löwdin's projections of the states", "program": "our DFT code", "known_error": "In our tests on 61 crystals, our DFT code and VASP agreed within 0.05 eV on a centre and 1 point on a share nine times in ten, but another choice of orbitals often changes a share by 10 to 60% of itself, and typically moves a centre by 0.1 eV, or by 0.3 for an early metal's d and 0.7 for a metal's p."}, "notes": ["Our DFT code projects the states on free atoms' orbitals, made orthogonal by Löwdin's method, and our own script averages over energy, so counts and shares are approximate.", "A shell's centre is the mean energy of the middle 80% of its filled states, over all its element's atoms, and its marks are the means around their 10% and 90% points. Its count includes its share of the bonds, so a formally empty shell has one too.", "Energies are from the Fermi level, and states are counted down to −12 eV, or −17 for V 3d and Cr 3d. A shell may have gaps between its marks, so its centre is a mean and needn't be a level. Weight in a distant band can pull a mark far out, and the centre too.", "Densities of states are of both spins, and are converged to about 5%, except beside narrow peaks and in dips. Those at the Fermi level are averaged over about 0.1 eV, so beside a steep edge they take in its tail.", "The rest of the states lies in shells that aren't named, such as most elements' outer s, or in no orbital, as between the atoms. Most metals' empty p shells aren't projected on, so their neighbours' counts and shares take in part of that weight.", "The remaining notes are on the crystal's structure and ground state.", "r²SCAN puts the magnetic metals Cr, Fe and Co too low in energy beside many of their compounds, so one that has been made can seem unstable, most of all where that element is among its competing phases.", "r²SCAN can give a metal moments that are too large, or that the real one lacks, and can choose the wrong order."], "values": {"filled_shells": {"V 3d": {"electrons_per_atom": 3.8, "centre_eV": -2.51, "lower_mark_eV": -4.6, "upper_mark_eV": -0.6}, "Cr 3d": {"electrons_per_atom": 5.1, "centre_eV": -2.42, "lower_mark_eV": -4.0, "upper_mark_eV": -1.2}, "Rh 4d": {"electrons_per_atom": 8.2, "centre_eV": -3.21, "lower_mark_eV": -4.9, "upper_mark_eV": -1.1}}, "states_at_the_fermi_level_per_eV_per_atom": 0.61, "mean_states_per_eV_per_atom_in_ranges_from_the_fermi_level": {"−1.5 to 0 eV": 0.81, "−0.3 to 0 eV": 0.59, "0 to 0.3 eV": 0.67, "0 to 1.5 eV": 1.3}, "shares_at_the_fermi_level_percent": {"V 3d": 41, "Rh 4d": 36, "Cr 3d": 12, "the rest": 12}, "states_at_the_fermi_level_per_eV_per_atom_of_its_element": {"V 3d": 0.75, "Cr 3d": 0.21, "Rh 4d": 0.66}}, "structure": {"origin_choice": 2, "cell": {"a": 2.937, "c": 9.267}, "sites": [["V", "2c", 0.25, 0.25, 0.242], ["Cr", "2c", 0.25, 0.25, 0.923], ["Rh", "2c", 0.25, 0.25, 0.6092]], "relaxed_in": "r²SCAN", "starting_structure": "a calculated one from the Alexandria database"}, "ground_state": {"method": "r²SCAN", "program": "our DFT code", "energy_above_hull_meV_per_atom": 100, "magnetic_order": "antiferromagnetic"}, "notes_on_the_results": {"notes": ["Within 1.5 eV of the Fermi level the density of states, per eV and atom and averaged over about 0.1 eV, is highest (2.04) at +1.45 eV. Within 1.5 eV of the Fermi level it is lowest (0.48) at −0.90 eV."]}, "run_times": {"this_property": ["Our DFT code, r²SCAN single point with density of states (12 atoms, 432 k-points, 1,936-point k-mesh for the density of states, spin-polarised): 37 s on 16 vCPUs (AMD EPYC)."]}}